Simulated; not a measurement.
{"formula": "AgMgGaSe3", "space_group": "Cm", "property": "point defect", "of": {"defect": "Si on Ga's site"}, "method": {"name": "r²SCAN+rVV10 supercell at one k-point, searched from several starting structures in PBEsol, corrected for its size, and set against HSE06's band edges", "program": "VASP 6.6.1, with our DFT code for the band edges and the permittivity, and pydefect 0.10.1 for the correction", "known_error": "Twenty donors' levels were 0.15 eV from measured ones on average, but the seven deeper than 0.1 eV were 0.4 off and the worst 1.4; formation energies were 0.5 eV off for Schottky and Frenkel pairs, nearly all in halides, and a like calculation of neutral oxygen vacancies was 0.8 eV off."}, "notes": ["Charges from +1 to −1 were calculated, in a supercell of 48 atoms whose images lie 10.1 Å apart. There, at one mean-value k-point, away from Γ, VASP relaxed eleven defect structures with PBEsol, and then, with r²SCAN+rVV10, the best at each charge that the defect held. A relaxation stops, often at its first step in the second functional, once it is predicted to gain under 4 meV more in the first or 8 meV in the second, and that gain is counted. One that runs out of steps may have up to 50 meV left. The size correction (after Kumagai and Oba) uses a static permittivity of 8.3 to 9.9 by axis.", "Only the nearest neighbours are listed, so longer bonds may be left out.", "The remaining notes are on the crystal's structure and ground state.", "r²SCAN+rVV10 puts Cu's and Ag's filled d levels too high, so such a compound's gap is typically 0.6 to 1.1 eV too narrow, and can close."], "caution": "Some of these results are doubtful; see the notes after them.", "structure": {"cell": {"a": 13.7, "b": 4.051, "c": 6.013, "beta": 115.65}, "sites": [["Ag", "2a", 0, 0, 0], ["Mg", "2a", 0.3271, 0, 0.3167], ["Ga", "2a", 0.6588, 0, 0.6695], ["Se", "2a", 0.1665, 0, 0.4377], ["Se", "2a", 0.4977, 0, 0.7179], ["Se", "2a", 0.8182, 0, 0.0538]], "relaxed_in": "r²SCAN+rVV10", "starting_structure": "a calculated one, made by putting other elements into a structure from the Materials Project or the Crystallography Open Database and relaxing it with the learned potential PET-OMat"}, "values": {"host_band_gap_eV": 1.3, "stable_charges": [1, 0], "further_charges_may_be_stable": true, "transition_levels": [{"charges": "+1/0", "above_valence_band_eV": null, "below_conduction_band_eV": null}], "formation_energy_with_fermi_level_at_valence_band_top_eV": {"+1": 0.24, "0": null, "-1": 3.2}, "formation_energy_with_fermi_level_in_mid_gap_eV": 0.89, "growth_for_these_energies": {"favours_the_defect": "most", "chemical_potentials_from_elements_at_0_K_eV": {"Si": -0.82, "Ga": -1.18}, "in_equilibrium_with": ["the phases into which the crystal would decompose, in its place", "elemental Ag", "solid MgSe from the Materials Project", "solid AgGaSe₂ from the Materials Project", "solid Mg₂SiSe₄ from the Materials Project"]}}, "ground_state": {"method": "r²SCAN+rVV10", "program": "our DFT code", "energy_above_hull_meV_per_atom": 37, "magnetic_order": "none"}, "notes_on_the_results": {"notes": ["Aligned by the mean electrostatic potential, HSE06's valence-band top lies 0.36 eV below r²SCAN+rVV10's, and its conduction-band bottom 0.22 eV above r²SCAN+rVV10's, whose gap is 0.71 eV with the supercell's settings. Unless it is said below, a deep level stays put while those edges move, so its depth changes by that edge's shift.", "The level (+1/0) isn't settled: at a charge of 0, the search for a trapped electron found only one that has at most a quarter of its orbital on any one atom, and whose depth this method can't give. It isn't known whether the defect can turn negative.", "At a charge of +1, it has 4 Se at 2.25 to 2.37 Å, where Ga had 4 Se at 2.35 to 2.49 Å.", "At a charge of −1 it or the atoms near it can rearrange, but the best such structure that was found misses being stable by 0.39 eV where it comes nearest: it has 4 Se at 2.44 to 2.60 Å, where Ga had 4 Se at 2.35 to 2.49 Å, and lies 0.6 Å off the site.", "These energies put the crystal 37 meV per atom above its competing phases of other formulas, so it is taken as level with them, which narrows the chemical potentials' range or fixes them.", "These further numbers aren't settled. By r²SCAN+rVV10's own states, at +1, 0 and −1, (+1/0) lies 0.02 eV inside the conduction band. At a charge of 0 the search for a trapped electron found one that is bound by 0.09 eV, but only 24% of it lies on its leading atom. The distortion that traps the electron costs 0.64 eV, so that its light would peak at 0.57 eV.", "These numbers aren't settled, and are only for information. With the Fermi level at the valence-band top, the formation energy came out at 1.51 eV or less at a charge of 0. A bound isn't a run's energy, but that of the next charge with a weakly bound carrier added."]}, "run_times": {"this_property": ["Our DFT code, r²SCAN single point, 2 runs (6 atoms): 11 s (64 k-points) and 38 s (243 k-points) on 4 vCPUs (Intel Xeon).", "Our DFT code, r²SCAN single point with band energies, 3 runs (6 atoms): from 9 s (135 k-points, bands at 4 k-points) to 66 s (144 k-points, bands at 283 k-points) on 4 vCPUs, summing to 85 s.", "Our DFT code, HSE06 single point with band energies (6 atoms, 135 k-points, bands at 2 k-points): 62 s on 16 vCPUs (AMD EPYC).", "Our DFT code, r²SCAN DFPT Γ-point phonons, permittivity and Born charges with their ground state (6 atoms, 144 k-points, further k-points of its own for the field's response): 1.7 min on 4 vCPUs (AMD EPYC 9R45).", "pydefect, finite-size charge corrections, 14 runs: 2 to 3 s each on 4 vCPUs (AMD EPYC), summing to 34 s.", "Its runs, timed or not, include those on the perfect crystal, and any on an element, but not those behind its hull of competing phases."]}}